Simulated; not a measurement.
{"formula": "K2LiCrSe4", "space_group": "Fddd", "property": "plasma frequency and Fermi velocity", "method": {"name": "r²SCAN+rVV10", "program": "The DFT code and BoltzTraP2 26.3.1", "known_error": "In our tests on 28 metals, its plasma frequencies missed the measured ones by 13% in the median and were mostly too high, most of all in the magnets Fe and FeSn, at 1.7 and 2.6 times the measured."}, "notes": ["BoltzTraP2 interpolated the bands from 237 irreducible k-points. The sums over the Fermi surface are at 300 K, without spin–orbit coupling. The plasma frequency is Drude's, unscreened. All electrons are taken to have one mean free path λ, which isn't calculated. Correlations that make electrons heavier are left out.", "These are the figures of the magnetic order that is given, and can change much with that order.", "The remaining notes are on the crystal's structure and ground state.", "Without a U, r²SCAN+rVV10 can turn an insulating sulfide or selenide with moments into a metal, as r²SCAN did GaV₄S₈ in our tests, though most such metals had no gap in HSE06 either.", "r²SCAN+rVV10 can give a metal moments that are too large, or that the real one lacks, and can choose the wrong order."], "caution": "Some of these results are doubtful; see the notes after them.", "values": {"plasma_frequency_eV": 0.91, "rms_fermi_velocity_1e5_m_per_s": 1.77, "resistivity_times_mean_free_path_1e-16_ohm_m2": 112, "lowest_plasma_frequency_eV": 0.34, "highest_plasma_frequency_eV": 1.32, "resistivity_times_mean_free_path_along_best_axis_1e-16_ohm_m2": 52.6, "resistivity_times_mean_free_path_along_worst_axis_1e-16_ohm_m2": 539, "spin_polarisation_of_current_percent": 100}, "structure": {"origin_choice": 2, "cell": {"a": 5.997, "b": 12.708, "c": 22.832}, "sites": [["K", "16g", 0.125, 0.125, 0.4449], ["Li", "8a", 0.125, 0.125, 0.125], ["Cr", "8b", 0.125, 0.125, 0.625], ["Se", "32h", 0.0922, 0.2722, 0.9322]], "relaxed_in": "r²SCAN+rVV10", "starting_structure": "a calculated one, made by putting other elements into a structure from the Materials Project or the Crystallography Open Database and relaxing it with the learned potential PET-OMat"}, "ground_state": {"method": "r²SCAN+rVV10", "program": "dft", "energy_above_hull_meV_per_atom": 115, "magnetic_order": "ferromagnetic", "kind_of_order_is_decided_in_this_method": false}, "notes_on_the_results": {"notes": ["The plasma frequency is 1.32 eV along a, 0.79 along b and 0.34 along c, with a root mean square of 0.91.", "The resistivity times λ is 52.6 × 10⁻¹⁶ Ω m² along a, 167 along b and 539 along c, with a harmonic mean of 112.", "The mean plasma frequency is 0.91 eV for the majority spin and 0.00 eV for the minority spin, which add in squares. In these sums the two spins have 0.27 and 0.00 states per eV and atom. With one relaxation time, the current's spin polarisation is 100%, in favour of the majority spin.", "In this method it has few carriers, whose number rests on a slight overlap of the bands, so these figures are only rough.", "The remaining notes are on the crystal's structure and ground state.", "The magnetic order is undecided, since the lowest states are too close to rank with confidence."]}, "run_times": {"this_property": ["r²SCAN+rVV10 single point with band energies, 5 runs (16 atoms, 240 k-points, spin-polarised): from 53 s (bands at 42 k-points) to 2.2 min (bands at 320 k-points) on 16 vCPUs (Intel Xeon), summing to 7.4 min.", "BoltzTraP2, band interpolation and Boltzmann transport, 3 runs (16 atoms, 8 bands): from 2 s (42 irreducible k-points) to 3 s (237 irreducible k-points) on 4 vCPUs, summing to 7 s.", "Together these used 2.0 vCPU-hours."]}}